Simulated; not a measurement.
{"formula": "Sr2Rh4GaSb3", "space_group": "P-4m2", "property": "surface energy and work function", "of": {"face": "(1 0 0)", "terminations": ["SrRh2Sb2, with SrRh2GaSb at 2.22 Å beneath it as cut", "SrRh2GaSb, with SrRh2Sb2 at 2.22 Å beneath it as cut"]}, "method": {"name": "r²SCAN on a slab", "program": "dft", "known_error": "In our r²SCAN tests, work functions were 0.2 eV too low on average and up to 0.7 (37 faces of 16 crystals), and five elements' mean surface energies within 21% of measurement; compounds' are untested."}, "notes": ["The surface stress is rough: in our test on one face of a metal, it went from 0.8 to 1.9 N/m with the mesh and the thickness.", "The cut breaks 12.6 Sr–Rh (3.40 to 3.53 Å), 10.5 Sr–Sb (3.40 to 3.44 Å), 6.3 Rh–Sb (2.59 to 2.64 Å), 4.2 Ga–Sb (3.14 Å), 4.2 Rh–Rh (3.14 Å), 2.1 Rh–Ga (2.59 Å) and 2.1 Sr–Ga (3.44 Å) bonds per nm², for the two new faces together.", "The slab's two sides differ, so its energy and stress are their means, and any pair of numbers is in the order of the terminations.", "The slab is bare and stoichiometric. A learned potential (PET-OMat) chose its cut and starting positions, from which r²SCAN relaxed it, with its middle held. A reconstruction may have been missed, and no other thickness was tried.", "The values leave out spin–orbit coupling."], "structure": {"cell": {"a": 4.439, "c": 10.762}, "sites": [["Sr", "2g", 0, 0.5, 0.2555], ["Rh", "1a", 0, 0, 0], ["Rh", "1b", 0.5, 0.5, 0], ["Rh", "2g", 0, 0.5, 0.6237], ["Ga", "1c", 0.5, 0.5, 0.5], ["Sb", "1d", 0, 0, 0.5], ["Sb", "2g", 0, 0.5, 0.8665]], "relaxed_in": "r²SCAN", "starting_structure": "a calculated one from the Alexandria database", "slab": {"atoms": 30, "thickness_A": 13.3, "surface_cell": {"a": 4.44, "b": 10.76, "gamma": 90.0}}}, "values": {"mean_surface_energy_J_per_m2": 0.96, "work_function_eV": [3.9, 3.71], "mean_tensile_surface_stress_averaged_over_directions_N_per_m": 1.7, "outer_atoms_move_out_from_slab_middle_A": [{"Sr": 0.02, "Rh": {"least": -0.41, "greatest": -0.06}, "Sb": {"least": 0.09, "greatest": 0.26}}, {"Sr": -0.05, "Rh": {"least": -0.35, "greatest": 0.07}, "Ga": 0.03, "Sb": 0.17}]}, "ground_state": {"method": "r²SCAN", "program": "dft", "energy_above_hull_meV_per_atom": 17, "magnetic_order": "none"}, "run_times": {"this_property": ["The learned potential PET-OMat, first guess at the structure, which DFT may not use (10 atoms): 10 s on 4 vCPUs (AMD EPYC).", "The learned potential PET-OMat, screening and relaxations of candidate slabs, 4 runs (at most 112 atoms): from 22 s (1 face) to 4.3 min (13 faces) on 16 vCPUs, summing to 6.0 min.", "r²SCAN relaxation in a fixed cell, 5 runs (cell with vacuum): from 23 s (10 atoms, 81 k-points, 4 steps) to 3.1 min (60 atoms, 20 k-points, 7 steps) on 16 vCPUs, summing to 6.0 min.", "r²SCAN single point, 9 runs: from 16 s (10 atoms, 1,170 k-points) to 5.2 min (60 atoms, 35 k-points, cell with vacuum) on 16 vCPUs, summing to 12 min.", "r²SCAN single point (10 atoms, 169 k-points, cell with vacuum): 39 s on 4 vCPUs (AMD EPYC).", "Together these used 6.3 vCPU-hours.", "These runs were for 5 cuts of its faces together."]}}